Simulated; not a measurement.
{"formula": "MgHfAgAu", "space_group": "F-43m", "property": "Mössbauer parameters", "of": {"nucleus": "197Au"}, "method": {"name": "r²SCAN", "program": "dft", "known_error": "In our tests on ten salts, and no alloy, its splittings missed the measured ones by 0.4 mm/s on average, and by as much where they were small."}, "notes": ["The parameters are for atoms at rest. They are calculated with harder PAW data than usual. Velocities are for the γ ray of 77.3 keV.", "The line was fitted to shifts from −1.47 to +2.45 mm/s, so one outside that range may be further off.", "The values leave out spin–orbit coupling."], "values": {"sites": {"Au": {"isomer_shift_mm_per_s": null, "quadrupole_splitting_mm_per_s": 0}}}, "structure": {"cell": {"a": 6.651}, "sites": [["Mg", "4a", 0, 0, 0], ["Hf", "4b", 0.5, 0.5, 0.5], ["Ag", "4c", 0.25, 0.25, 0.25], ["Au", "4d", 0.75, 0.75, 0.75]], "relaxed_in": "r²SCAN", "starting_structure": "a calculated one from the Alexandria database"}, "ground_state": {"method": "r²SCAN", "program": "dft", "energy_above_hull_meV_per_atom": 47, "magnetic_order": "none"}, "notes_on_the_results": {"notes": ["At Au the isomer shift comes out as +5.34 mm/s.", "By Löwdin's projections, Au's d orbitals hold 9.59 electrons. These counts move charge from anions to cations, so they compare only between sites with like neighbours, and to about 0.03 electron.", "The isomer shift is against a source in Pt, from the density at the nucleus by a straight line that is fitted to the measured shifts of 12 sites. It misses those by nearly a fifth of their range, so the shift isn't given as a value."]}, "run_times": {"this_property": ["r²SCAN single point with electric field gradients, 2 runs (4 atoms, 800 eV cutoff): 36 s (5,488 k-points) and 91 s (24×24×24 k-mesh) on 4 vCPUs (AMD EPYC).", "r²SCAN single point (4 atoms, 14×14×14 k-mesh): 17 s on 4 vCPUs (AMD EPYC).", "Together these used 9.6 vCPU-minutes."]}}